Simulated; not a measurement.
{"formula": "MgGa2O4", "space_group": "Fd-3m", "property": "lattice thermal conductivity", "of": {"temperature_K": 300}, "method": {"name": "the phonons' Boltzmann equation with three-phonon, four-phonon and isotope scattering, and wave-like tunnelling between branches, on forces from r²SCAN", "program": "The DFT code, phono3py 4.13 and FourPhonon 1.3, with our own scripts for the force constants", "known_error": "In our test of r²SCAN near 300 K on 44 crystals that are bonded in three dimensions, it lay typically 13% above single crystals' measured values and 50% above polycrystals', and one in ten was off by a factor of 2."}, "notes": ["The crystal is taken as perfectly ordered, and any mixing of its elements on one kind of site, as in a solid solution, would usually lower the conductivity, and greatly if their masses differ widely.", "The conductivity is a mean over directions, for the perfect lattice as it is at 0 K, whether or not that survives to this temperature.", "The force constants were fitted to the forces in 44 randomly displaced supercells, with Born charges found by perturbation theory with r²SCAN.", "The strongest bonds set the cubic forces' share, which says little of a loosely held atom.", "The carriers' medians are weighted by the heat that each mode carries, and that of the free path needn't be the product of the other two. These medians follow whichever modes still carry the heat, so more scattering can raise them.", "Branches are counted from the lowest at each wavevector.", "The phonons' mesh has 729 wavevectors, and a listed mode's share of the heat is that of all its equivalent wavevectors together. The modes nearest Γ also stand for the longer waves that the mesh misses, so their shares, and those of the lowest frequencies, depend on the mesh.", "Tunnelling between branches is in the conductivity, and is left out of the shares of the heat and of the medians.", "The grains' walls are taken to scatter every phonon.", "Wavevectors q are in the reciprocal axes of the conventional cell.", "The remaining notes are on the crystal's structure and ground state.", "The gap in r²SCAN is typically 20 to 30% too narrow, by our tests."], "caution": "The crystal's structure or ground state is in some doubt; see the notes after the results.", "values": {"conductivity_W_per_m_K": 22, "isotopically_pure_conductivity_W_per_m_K": 23, "conductivity_in_100_nm_grains_W_per_m_K": 9.7, "frequency_below_which_heat_is_carried_in_100_nm_grains_cm-1": {"50%": 105, "90%": 287}, "percent_of_heat_by_the_lowest_three_branches_in_100_nm_grains": 76, "lattice_thermal_diffusivity_mm2_per_s": 7.6, "isochoric_heat_capacity_MJ_per_m3_K": 2.95, "heat_carriers": {"median_free_path_nm": 150, "median_speed_km_per_s": 4.4, "median_lifetime_ps": 32, "percent_of_heat_capacity_that_carries_half_the_heat": 0.5}, "frequency_below_which_heat_is_carried_cm-1": {"50%": 64, "90%": 155}, "percent_of_heat_by_frequency_cm-1": {"0 to 50": 19, "50 to 75": 35, "75 to 100": 17, "100 to 125": 15, "125 to 150": 4, "150 to 175": 2, "175 to 200": 2, "200 to 225": 1, "225 to 250": 1, "over 250": 5}, "percent_of_heat_by_branch": {"1": 26, "2": 34, "3": 30, "4": 1, "5": 0, "6": 3, "7 to 42": 7}, "modes_that_carry_the_most_heat": [{"branch": 3, "at": "q = (1/9, 1/9, 1/9)", "equivalent_wavevectors": 8, "frequency_cm-1": 62, "speed_km_per_s": 8.0, "lifetime_ps": 80, "percent_of_heat": 13.2}, {"branch": 3, "at": "q = (1/3, 1/9, 1/9)", "equivalent_wavevectors": 24, "frequency_cm-1": 109, "speed_km_per_s": 6.9, "lifetime_ps": 19, "percent_of_heat": 5.0}, {"branch": 1, "at": "q = (2/9, 0, 0)", "equivalent_wavevectors": 6, "frequency_cm-1": 42, "speed_km_per_s": 4.6, "lifetime_ps": 120, "percent_of_heat": 4.7}, {"branch": 2, "at": "q = (2/9, 0, 0)", "equivalent_wavevectors": 6, "frequency_cm-1": 42, "speed_km_per_s": 4.6, "lifetime_ps": 120, "percent_of_heat": 4.7}, {"branch": 2, "at": "q = (1/3, 1/9, 1/9)", "equivalent_wavevectors": 24, "frequency_cm-1": 65, "speed_km_per_s": 4.2, "lifetime_ps": 49, "percent_of_heat": 4.7}, {"branch": 2, "at": "q = (2/9, 2/9, 0)", "equivalent_wavevectors": 12, "frequency_cm-1": 60, "speed_km_per_s": 4.7, "lifetime_ps": 67, "percent_of_heat": 4.5}, {"branch": 3, "at": "q = (2/9, 0, 0)", "equivalent_wavevectors": 6, "frequency_cm-1": 62, "speed_km_per_s": 6.8, "lifetime_ps": 50, "percent_of_heat": 4.3}, {"branch": 1, "at": "q = (1/3, 1/9, 1/9)", "equivalent_wavevectors": 24, "frequency_cm-1": 58, "speed_km_per_s": 4.5, "lifetime_ps": 36, "percent_of_heat": 4.1}], "heat_capacity_weighted_anharmonic_linewidth_percent_of_frequency": 1.4, "cubic_forces_at_classical_thermal_displacements_percent_of_harmonic": 14, "four_phonon_percent_of_heat_carrying_phonons_scattering": 3, "tunnelling_percent_of_conductivity": 4}, "measured": ["Measured: thermal conductivity 16.26 W/(m K) (spinel, single crystal, 298 K)."], "structure": {"origin_choice": 2, "cell": {"a": 8.339}, "sites": [["Mg", "8a", 0.125, 0.125, 0.125], ["Ga", "16d", 0.5, 0.5, 0.5], ["O", "32e", 0.2613, 0.2613, 0.2613]], "relaxed_in": "r²SCAN", "starting_structure": "a calculated one from the Open Quantum Materials Database"}, "ground_state": {"method": "r²SCAN", "program": "dft", "energy_above_hull_meV_per_atom": 20, "magnetic_order": "none"}, "notes_on_the_results": {"notes": ["The conductivity would be 3% higher without four-phonon scattering, and unchanged in the relaxation-time approximation.", "Our own correction for the longest sound waves, which phono3py's mesh samples poorly, gives 17% of the conductivity.", "Tunnelling isn't calculated again for the mean values without four-phonon scattering, with one isotope of each element and in grains, but is held at 0.80 W/(m K).", "By the fitted force constants, the lowest optical mode at Γ is 139 cm⁻¹, with 94% of its kinetic energy on Ga; and the lowest mode of the waves that double the cell, at L, is 98 cm⁻¹, moving the atoms mostly across the wavevector, with 72% of its kinetic energy on Ga and 23% on O.", "A separate calculation of its harmonic spectrum, by frozen waves, found no imaginary mode at its own wavevectors.", "The remaining notes are on the crystal's structure and ground state.", "The crystal lies 20 meV per atom above another structure of this formula, one from OQMD in space group P4_122."]}, "run_times": {"this_property": ["Drawing of randomly displaced supercells: 1 s on 4 vCPUs (Intel Xeon).", "r²SCAN single point, 38 runs: from 9 s (70 atoms, 6 k-points) to 28 s (56 atoms, 12 k-points) on 16 vCPUs, summing to 8.8 min.", "r²SCAN single point, 10 runs (42 atoms): from 18 s (9 k-points) to 25 s (12 k-points) on 4 vCPUs (AMD EPYC), summing to 3.7 min.", "r²SCAN DFPT permittivity and Born charges with their ground state (14 atoms, 4×4×4 k-mesh, further k-points of its own for the field's response): 15 s on 4 vCPUs (AMD EPYC).", "phono3py and FourPhonon, phonon Boltzmann transport with three-phonon scattering and randomly sampled four-phonon processes, after a fit of force constants to given forces (14 atoms, 729 three-phonon q-points): 94 s on 16 vCPUs (AMD EPYC).", "Together these used 3.0 vCPU-hours."]}}